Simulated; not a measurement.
{"formula": "CsGdZnTeSe2", "space_group": "Cmcm", "property": "orbital make-up of the electronic states", "method": {"name": "r²SCAN+rVV10, with Löwdin's projections of the states", "program": "our DFT code", "known_error": "In our tests on 61 crystals, our DFT code and VASP agreed within 0.05 eV on a centre and 1 point on a share nine times in ten, but another choice of orbitals often changes a share by 10 to 60% of itself, and typically moves a centre by 0.1 eV, or by 0.3 for an early metal's d and 0.7 for a metal's p."}, "notes": ["Our DFT code projects the states on free atoms' orbitals, made orthogonal by Löwdin's method, and our own script averages over energy, so counts and shares are approximate.", "A shell's centre is the mean energy of the middle 80% of its filled states, over all its element's atoms, and its marks are the means around their 10% and 90% points. Its count includes its share of the bonds, so a formally empty shell has one too.", "In our tests against measurement (in arXiv:1505.05245 and arXiv:2007.11150), r²SCAN put the d states of Zn and Cd 1.6 to 3.2 eV too high.", "r²SCAN puts Gd's filled 4f states about 3 eV too high, and its empty ones too low.", "The shares of the highest filled and the lowest empty state are means over any states that are degenerate with them. Those within 0.3 eV can differ, since a flatter band nearby can outweigh that state.", "The rest of the states lies in shells that aren't named, such as most elements' outer s, or in no orbital, as between the atoms. Most metals' empty p shells aren't projected on, so their neighbours' counts and shares take in part of that weight.", "The empty d shell of Cs isn't projected on, so the other atoms' shares take in part of that weight.", "The d shell of Gd is wide enough to take in part of the neighbours' states, so its weight in the filled states can be too high.", "These states are calculated without spin–orbit coupling, which would split Cs 5p, Gd 4f, Se 4p and Te 5p.", "The remaining notes are on the crystal's structure and ground state.", "The gap in r²SCAN+rVV10 is typically 20 to 30% too narrow, by our tests.", "With spin–orbit coupling a gap in r²SCAN+rVV10 is usually too narrow, so it needn't be nearer the real one than the gap without.", "r²SCAN+rVV10 can choose the wrong magnetic order, or give one to a crystal that really has none."], "caution": "The crystal's structure or ground state is in some doubt; see the notes after the results.", "structure": {"cell": {"a": 4.238, "b": 16.511, "c": 11.43}, "sites": [["Cs", "4c", 0, 0.238, 0.25], ["Gd", "4a", 0, 0, 0], ["Zn", "4c", 0, 0.5303, 0.25], ["Te", "4c", 0, 0.9279, 0.25], ["Se", "8f", 0, 0.3905, 0.5697]], "relaxed_in": "r²SCAN+rVV10", "starting_structure": "a calculated one from the Open Quantum Materials Database"}, "values": {"filled_shells": {"Cs 5p": {"electrons_per_atom": 6.0, "centre_eV": -8.23, "lower_mark_eV": -8.5, "upper_mark_eV": -8.1}, "Gd 5d": {"electrons_per_atom": 1.9, "centre_eV": null, "lower_mark_eV": null, "upper_mark_eV": -1.2}, "Gd 4f": {"electrons_per_atom": 7.1, "centre_eV": -4.69, "lower_mark_eV": -4.7, "upper_mark_eV": -4.6}, "Zn 3d": {"electrons_per_atom": 10.0, "centre_eV": -6.57, "lower_mark_eV": -6.6, "upper_mark_eV": -6.5}, "Te 5s": {"electrons_per_atom": 1.8, "centre_eV": -10.63, "lower_mark_eV": -10.8, "upper_mark_eV": -8.1}, "Te 5p": {"electrons_per_atom": 4.9, "centre_eV": -1.87, "lower_mark_eV": -4.0, "upper_mark_eV": -0.7}, "Se 4p": {"electrons_per_atom": 4.9, "centre_eV": -1.74, "lower_mark_eV": -3.4, "upper_mark_eV": -0.7}}, "shares_within_0.3_eV_of_the_valence_band_top_percent": {"Se 4p": 48, "Te 5p": 42, "Gd 4f": 3, "Gd 5d": 2, "Zn 3d": 2, "the rest": 2}, "shares_within_0.3_eV_of_the_conduction_band_bottom_percent": {"Gd 4f": 92, "Gd 5d": 4, "Se 4p": 1, "the rest": 3}, "shares_of_the_highest_filled_state_percent": {"Te 5p": 51, "Se 4p": 41, "Gd 4f": 4, "Zn 3d": 2, "the rest": 2}, "shares_of_the_lowest_empty_state_percent": {"Gd 4f": 85, "Gd 5d": 9, "Se 4p": 1, "the rest": 5}}, "ground_state": {"method": "r²SCAN+rVV10", "program": "our DFT code", "energy_above_hull_meV_per_atom": 18, "magnetic_order": "antiferromagnetic"}, "notes_on_the_results": {"notes": ["Part of Gd 5d lies far down, among the s bands, which pull its lower mark down to −10.8 eV, and can pull its centre too, which comes out at −2.96 eV, so neither is given as a value.", "Energies are from the valence-band top, and states are counted down to −12 eV, or −17 for Cs 5p, Gd 5d, Zn 3d, Te 5s, Te 5p and Se 4p. A shell may have gaps between its marks, so its centre is a mean and needn't be a level. Weight in a distant band can pull a mark far out, and the centre too.", "The highest energy at which Cs 5p holds most of the states is −7.97 eV, and the next band begins 1.30 eV above that.", "The remaining notes are on the crystal's structure and ground state.", "The ground state's band edges weren't searched for again with spin–orbit coupling, so its gap with that may be too wide."]}, "run_times": {"this_property": ["Our DFT code, r²SCAN+rVV10 single point with density of states (24 atoms, 3×3×3 k-mesh, 245-point k-mesh for the density of states, spin-polarised): 92 s on 16 vCPUs (AMD EPYC)."]}}